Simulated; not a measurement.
{"formula": "AmIrIn", "space_group": "P-62m", "property": "relaxed structure and formation energy", "method": {"name": "r²SCAN", "program": "dft", "known_error": "On compounds of Pa to Cm in our tests, with or without rVV10, it missed over 50 measured formation enthalpies by 0.07 to 0.08 eV per atom and 147 volumes by 2.2% on average."}, "notes": ["DFT took every step of the relaxation. No distortion of lower symmetry was looked for, except any that an order of spins or orbitals brings, so the crystal may be unstable against one.", "The values with spin–orbit coupling rest on a further run, with no atom moved and the spins started along c. All the others leave it out. With Pa to Cm we haven't tested the coupling's effect on the formation energy against measurement, and it can differ much between functionals and between programs.", "The hull is built from a list of measured and predicted phases of these elements, in the same method. Most of those were relaxed by a learned potential and then loosely by DFT, which in a few left the potential's cell as it was.", "In our tests the cohesive energies of 22 transition metals missed by 0.4 eV per atom on average, and a compound carries its elements' errors in proportion.", "In our tests the cohesive energies of Th to Cm missed by up to 1 eV per atom.", "The density takes Am's mass number as 243.", "The states at the Fermi level are averaged over about 0.1 eV.", "A label such as Ir1 counts that element's sites, in the structure's order.", "Nearly all the compounds of Am from which the hull is built are copies of like elements' compounds, so a missing competing phase is likelier than usual.", "A partly filled 5f shell has several states in r²SCAN, and a calculation can end in one that is up to 0.1 eV per atom above the lowest, with another gap and another ranking of the magnetic orders. In our tests, r²SCAN's volumes for metals with moments on americium ran from 4 to 15% too large. In our tests against measurement, r²SCAN bound trivalent americium too weakly, by about 0.8 eV for each Am atom, and tetravalent by 0.4. So it can make americium divalent where it really isn't.", "The moments on americium are the spins alone, without the orbital moment. In trivalent americium, the usual kind, the orbital moment cancels the spin, so americium may really have no moment.", "Americium has no stable isotope, so this crystal is radioactive.", "DFT can miss strong correlation in the 5f bands of americium, so the real states at the Fermi level may be quite different.", "r²SCAN can give a metal moments that are too large, or that the real one lacks, and can choose the wrong order."], "caution": "Some of these results are doubtful; see the notes after them.", "values": {"formation_energy_eV_per_atom": -0.59, "energy_above_hull_meV_per_atom": 0, "cohesive_energy_eV_per_atom": 4.53, "band_gap_eV": 0.0, "states_at_fermi_level_per_eV_per_atom": 0.79, "unenhanced_sommerfeld_coefficient_mJ_per_K2_per_mol_of_atoms": 1.86, "density_g_per_cm3": 13.89, "volume_Å3_per_atom": 21.92, "magnetic_order": "antiferromagnetic", "kind_of_order_is_decided_in_this_method": false, "net_moment_μB_per_formula_unit": 0.0, "formation_energy_with_spin_orbit_eV_per_atom": -0.626, "band_gap_with_spin_orbit_eV": 0.0, "states_at_fermi_level_with_spin_orbit_per_eV_per_atom": 1.05, "dimensions_of_bonding": 3, "is_polar": false, "nearest_neighbours_Å": {"Ir–In": 2.78, "Am–Ir": 3.05}, "neighbours": {"Am": "5 Ir (4 at 3.05 and 1 at 3.07 Å) and 6 In (2 at 3.24 and 4 at 3.38 Å)", "Ir1": "6 In at 2.78 Å and 3 Am at 3.07 Å", "Ir2": "3 In at 2.83 Å and 6 Am at 3.05 Å", "In": "4 Ir (2 at 2.78 and 2 at 2.83 Å), 2 In at 3.22 Å and 6 Am (2 at 3.24 and 4 at 3.38 Å)"}, "shortest_distances_of_other_pairs_Å": {"Am–Am": 3.88}, "lowest_mixture_of_other_formulas": [{"formula": "AmIr2", "space_group": "Fd-3m", "share_of_atoms": 0.5, "formation_energy_eV_per_atom": -0.616, "structure_is_by_analogy": true}, {"formula": "AmIn2", "space_group": "P6_3/mmc", "share_of_atoms": 0.5, "formation_energy_eV_per_atom": -0.543, "structure_is_by_analogy": true}], "energy_above_that_mixture_meV_per_atom": -11}, "structure": {"cell": {"a": 7.424, "c": 4.133}, "sites": [["Am", "3f", 0.4132, 0, 0], ["Ir", "1a", 0, 0, 0], ["Ir", "2d", "1/3", "2/3", 0.5], ["In", "3g", 0.7492, 0, 0.5]], "relaxed_in": "r²SCAN", "before_relaxation": {"source": "a calculated one, made by putting other elements into a structure from the Materials Project or the Crystallography Open Database, with its cell estimated from like compounds, by learned potentials and a fit to DFT's volumes", "space_group": "P-62m", "cell": {"a": 7.394, "c": 4.132}, "sites": [["Am", "3f", 0.4087, 0, 0], ["Ir", "1a", 0, 0, 0], ["Ir", "2d", "1/3", "2/3", 0.5], ["In", "3g", 0.7479, 0, 0.5]]}}, "notes_on_the_results": {"notes": ["The formation energy is relative to distorted double hcp Am (antiferromagnetic in r²SCAN, unlike the real metal), fcc Ir and tetragonal In.", "Another structure of this formula, one built by analogy with a form of EuRhIn, in space group Pnma, lies 2 meV per atom above the crystal, which counts as a tie, and has nearly the same volume.", "The relaxed crystal is itself among the listed phases, one built by analogy with a form of SmIrIn.", "The magnetic order is undecided, since the lowest states are too close to rank with confidence.", "Spin–orbit coupling's change in the states at the Fermi level is so large that it may come from a sharp peak in the density of states, and is then unreliable."]}, "run_times": {"relaxation_and_ground_state": ["r²SCAN single point, 9 runs (9 atoms, spin-polarised): from 48 s (54 k-points) to 4.7 min (300 k-points, light settings) on 4 vCPUs (Intel Xeon), summing to 21 min.", "r²SCAN single point, 8 runs (spin-polarised): from 31 s (18 atoms, 5×5×5 k-mesh, light settings) to 2.4 min (18 atoms, 288 k-points) on 16 vCPUs (Intel Xeon), summing to 9.6 min.", "r²SCAN relaxation (9 atoms, 225 k-points, spin-polarised, 6 steps): 1.8 min on 16 vCPUs (Intel Xeon).", "r²SCAN single point with band energies (18 atoms, 288 k-points, bands at 102 k-points, spin-polarised): 4.2 min on 16 vCPUs (Intel Xeon).", "r²SCAN single point with density of states (18 atoms, 48 k-points, 384-point k-mesh for the density of states, spin-polarised): 1.7 min on 16 vCPUs (Intel Xeon).", "r²SCAN+SOC single point with density of states (18 atoms, 48 k-points, 384-point k-mesh for the density of states): 11 min on 16 vCPUs (Intel Xeon).", "Together these used 9.0 vCPU-hours."]}}